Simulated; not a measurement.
{"formula": "PtAuIn4", "space_group": "P4/mmm", "property": "plasma frequency and Fermi velocity", "method": {"name": "r²SCAN", "program": "The DFT code and BoltzTraP2 26.3.1", "known_error": "In our tests on 28 metals, its plasma frequencies missed the measured ones by 13% in the median and were mostly too high, most of all in the magnets Fe and FeSn, at 1.7 and 2.6 times the measured."}, "notes": ["BoltzTraP2 interpolated the bands from 904 irreducible k-points. The sums over the Fermi surface are at 300 K, without spin–orbit coupling. The plasma frequency is Drude's, unscreened. All electrons are taken to have one mean free path λ, which isn't calculated. Correlations that make electrons heavier are left out."], "structure": {"cell": {"a": 4.575, "c": 6.502}, "sites": [["Pt", "1a", 0, 0, 0], ["Au", "1d", 0.5, 0.5, 0.5], ["In", "4i", 0, 0.5, 0.2421]], "relaxed_in": "r²SCAN", "starting_structure": "a calculated one from the Alexandria database"}, "values": {"plasma_frequency_eV": 7.46, "rms_fermi_velocity_1e5_m_per_s": 12.1, "resistivity_times_mean_free_path_1e-16_ohm_m2": 11.0, "lowest_plasma_frequency_eV": 7.22, "highest_plasma_frequency_eV": 7.57, "resistivity_times_mean_free_path_along_best_axis_1e-16_ohm_m2": 10.7, "resistivity_times_mean_free_path_along_worst_axis_1e-16_ohm_m2": 11.9}, "ground_state": {"method": "r²SCAN", "program": "dft", "energy_above_hull_meV_per_atom": 1, "magnetic_order": "none"}, "notes_on_the_results": {"notes": ["The plasma frequency is 7.57 eV in the ab plane and 7.22 along c, with a root mean square of 7.46. On their own k-mesh, these sums have 0.33 states per eV and atom at the Fermi level.", "The resistivity times λ is 10.7 × 10⁻¹⁶ Ω m² in the ab plane and 11.9 along c, with a harmonic mean of 11.0."]}, "run_times": {"this_property": ["r²SCAN single point with band energies, 2 runs (6 atoms, 360 k-points): 13 s (bands at 60 k-points) and 13 s (bands at 144 k-points) on 4 vCPUs (AMD EPYC).", "r²SCAN single point with band energies, 5 runs (6 atoms, 360 k-points): from 7 s (bands at 320 k-points) to 13 s (bands at 904 k-points) on 16 vCPUs (AMD EPYC), summing to 52 s.", "BoltzTraP2, band interpolation and Boltzmann transport, 4 runs (6 atoms): from 12 s (5 bands, 144 irreducible k-points) to 15 s (6 bands, 904 irreducible k-points) on 4 vCPUs (AMD EPYC), summing to 53 s.", "Together these used 19 vCPU-minutes."]}}